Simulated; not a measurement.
{"formula": "BaAg2ZnIn", "space_group": "Imm2", "property": "plasma frequency and Fermi velocity", "method": {"name": "r²SCAN", "program": "The DFT code and BoltzTraP2 26.3.1", "known_error": "In our tests on 28 metals, its plasma frequencies missed the measured ones by 13% in the median and were mostly too high, most of all in the magnets Fe and FeSn, at 1.7 and 2.6 times the measured."}, "notes": ["BoltzTraP2 interpolated the bands from 258 irreducible k-points. The sums over the Fermi surface are at 300 K, without spin–orbit coupling. The plasma frequency is Drude's, unscreened. All electrons are taken to have one mean free path λ, which isn't calculated. Correlations that make electrons heavier are left out."], "structure": {"cell": {"a": 4.582, "b": 4.685, "c": 11.613}, "sites": [["Ba", "2a", 0, 0, 0], ["Ag", "2a", 0, 0, 0.3905], ["Ag", "2b", 0, 0.5, 0.2442], ["Zn", "2a", 0, 0, 0.6207], ["In", "2b", 0, 0.5, 0.748]], "relaxed_in": "r²SCAN", "starting_structure": "a calculated one from the Alexandria database"}, "values": {"plasma_frequency_eV": 4.81, "rms_fermi_velocity_1e5_m_per_s": 6.92, "resistivity_times_mean_free_path_1e-16_ohm_m2": 15.8, "lowest_plasma_frequency_eV": 3.7, "highest_plasma_frequency_eV": 5.53, "resistivity_times_mean_free_path_along_best_axis_1e-16_ohm_m2": 12.1, "resistivity_times_mean_free_path_along_worst_axis_1e-16_ohm_m2": 26.8}, "ground_state": {"method": "r²SCAN", "program": "dft", "energy_above_hull_meV_per_atom": 54, "magnetic_order": "none"}, "notes_on_the_results": {"notes": ["The plasma frequency is 5.53 eV along a, 5.00 along b and 3.70 along c, with a root mean square of 4.81. On their own k-mesh, these sums have 0.46 states per eV and atom at the Fermi level.", "The resistivity times λ is 12.1 × 10⁻¹⁶ Ω m² along a, 14.2 along b and 26.8 along c, with a harmonic mean of 15.8."]}, "run_times": {"this_property": ["r²SCAN single point with band energies, 2 runs (5 atoms, 432 k-points): 19 s (bands at 110 k-points) and 29 s (bands at 258 k-points) on 4 vCPUs (AMD EPYC).", "r²SCAN single point with band energies (5 atoms, 432 k-points, bands at 320 k-points): 13 s on 16 vCPUs (AMD EPYC).", "BoltzTraP2, band interpolation and Boltzmann transport, 2 runs (5 atoms, 5 bands): 8 s (110 irreducible k-points) and 8 s (258 irreducible k-points) on 4 vCPUs (AMD EPYC).", "Together these used 7.7 vCPU-minutes."]}}